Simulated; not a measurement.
{"formula": "Eu9MgB20O41S2", "space_group": "P6_3/m", "property": "the elastic constants, and the bulk, shear and Young's moduli", "method": {"name": "small strains, starting from the crystal as relaxed in RPBE", "program": "our DFT code", "run_in": "RPBE", "as_run": ["Our DFT code strained the relaxed crystal, in RPBE."], "in_general": "The cell is strained slightly along each independent direction, its atoms are relaxed, and the elastic constants are read from the stresses, in the ground state's own method and magnetic order. The moduli are Hill's means for a dense polycrystal at 0 K. They say how a perfect crystal gives at first, and nothing of when it yields or breaks. Our DFT code, VASP or ABINIT gives the forces and stresses, and our own scripts fit the constants to them. Outside our DFT code they also relax the atoms, and they correct VASP's stress for its cutoff.", "caveats": ["The ground state's runs didn't search the filling of the open d or f shell, so a state of lower energy, perhaps with a gap, may have been missed."]}, "notes": ["Our DFT code strained the relaxed crystal, in RPBE."], "structure": {"cell": {"a": 8.446, "c": 25.544}, "sites": [["Eu", "6h", 0.0831, 0.3186, 0.25], ["Eu", "12i", 0.1145, 0.7692, 0.6004], ["Mg", "2b", 0, 0, 0], ["B", "4f", "1/3", "2/3", 0.5256], ["B", "12i", 0.1374, 0.5029, 0.7001], ["B", "12i", 0.136, 0.7301, 0.0408], ["B", "12i", 0.1461, 0.6291, 0.1353], ["O", "4f", "1/3", "2/3", 0.5828], ["O", "6h", 0.4233, 0.3923, 0.25], ["O", "12i", 0.0259, 0.3977, 0.6559], ["O", "12i", 0.0821, 0.8555, 0.0534], ["O", "12i", 0.1166, 0.5986, 0.077], ["O", "12i", 0.1808, 0.6972, 0.6962], ["O", "12i", 0.1863, 0.4829, 0.1525], ["O", "12i", 0.2029, 0.7295, 0.5091], ["S", "4e", 0, 0, 0.1874]], "relaxed_in": "RPBE", "starting_structure": "a measured one from the Crystallography Open Database"}, "values": {"bulk_modulus_in_GPa": null, "shear_modulus_in_GPa": null, "Young's_modulus_in_GPa": null}, "notes_on_the_results": {"notes": ["Stiffness: no result. A strained cell's electrons did not reach self-consistency."]}, "run_times": {"this_calculation": ["Our DFT code, RPBE relaxation in a fixed cell for the elastic constants, 2 runs (146 atoms, 50 k-points, spin-polarised, 9 steps): 69 to 71 min each on 16 vCPUs (AMD EPYC).", "Our DFT code, RPBE relaxation in a fixed cell for the elastic constants, with its SCF unconverged, 6 runs (146 atoms, 50 k-points, spin-polarised): 38 min to 2.6 h each on 32 vCPUs, summing to 7.1 h.", "Together these used 266 vCPU-hours."]}}